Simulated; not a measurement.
{"material": "amorphous SiO₂/largely crystalline HfO₂ with an oxide layer of 75% Nb and 25% Mg", "family": "dipole layers between amorphous silica and largely crystalline hafnia", "design": {"dopant": "Mg", "codopant": "Nb", "share": 75}, "added_cations_1e14_per_cm2": {"Mg": 1.81, "Nb": 5.44}, "method": "Learned potentials made this structure. NEP89 quenched the two films, and PET-MAD relaxed them, and then, with every mass set to 25 u, melted the middle of the stack at 5000 K, held it at 3200 K for 4.5 ps, cooled it to 1400 K in 9 ps and then to 100 K, and relaxed it. r²SCAN at 500 eV (PAW, Γ point, dipole correction) then relaxed it for up to 12 steps, towards 0.12 eV/Å. Atoms tagged 0 stayed where the potentials put them, and those tagged 2 moved as one body. The undoped stacks' and crystalline oxides' values were calculated beforehand in the DFT code, with the same PAW files. A threshold shift is the vacuum step of a blank, which is the same stack with a layer of HfO₂, less this stack's.", "check_against_measurements": "This method missed its check: for six elements, differences between mean shifts were 0.32 V off, where 0.25 was allowed and predicting no change gives 0.44. That supports a large change's direction, and not its size. The other quantities are unchecked. No measured shift was compared for Nb.", "limits": "There is no silicon channel, gate metal or fixed charge, and the layer was put at the interface by hand. The potentials have no explicit long-range electrostatics. PET-MAD's energies favour large dipoles more than r²SCAN's do, so it probably exaggerates differences between layers. The slab's free faces can set its gap. The melt's height is fixed by an assumed volume for each oxide, which the added thickness mostly repeats.", "note": "This is one small glass. Its step scatters from glass to glass by 0.6 to 1.2 V, depending on the layer, so only the mean of many is a prediction. A state's shares are as the DFT code divides it among the atoms, and another division would give other shares.", "zero_of_the_shifts": "The blank only adds HfO₂ to HfO₂, which should shift nothing, yet its vacuum step lies 0.26 ± 0.05 V from that of the stack with no layer, for an unknown cause. So the zero of these shifts is unsure by about that much, and those from the blank were mostly more negative than the measured ones. This layer's mean shift is negative from the blank and positive from the stack with no layer, so the calculation doesn't show which way it moves a threshold.", "threshold_shift_of_all_cells_V": {"mean": -0.23, "standard_error": 0.07, "cells": 128, "mean_from_the_stack_with_no_layer": 0.035}, "r2SCAN": {"vacuum_step_hafnia_less_silica_eV": -1.136, "slab_gap_eV": 3.295, "highest_filled_state_shares": {"Si": 0.0, "O": 0.94, "Hf": 0.05, "Nb": 0.01, "Mg": 0.0}, "lowest_empty_state_shares": {"Si": 0.01, "O": 0.34, "Hf": 0.04, "Nb": 0.61, "Mg": 0.0}, "threshold_shift_V": -0.464, "largest_force_left_eV_per_angstrom": 0.157, "dopants": {"Mg": {"effective_coordination_number": 4.2, "oxygen_bond_angstrom": 2.026, "share_of_its_oxygens_on_Si": 0.43, "share_of_its_oxygens_on_Hf": 0.57}, "Nb": {"effective_coordination_number": 4.54, "oxygen_bond_angstrom": 1.91, "share_of_its_oxygens_on_Si": 0.31, "share_of_its_oxygens_on_Hf": 0.58}}, "Si_O_Si_bridges": 40, "oxygens_on_one_Si": 16, "O_O_bonds": 0}, "structure_from_the_learned_potentials": {"cell_angstrom": [10.5, 10.5, 29.0], "elements": "Si Si Si Si O Si O O O O O O O O Si O Si O O O O Si Si O Si O Si Si O Si O Si O O Si O O Si Si O Si O O O Si O Si O O O O O O O O Si O O O Si O O O O O O Si O O O Si O O O O Hf Hf Hf O O Hf O Hf O Hf O O Hf O O Hf Hf O O Hf Hf O O Hf Hf O O O O Hf O O Hf O Hf O O Hf O O O O O O O Hf O O O O Hf Hf O O O O O Hf Hf O O O O O O O O Hf Hf Nb O Mg O Nb O O O O O Nb O O Nb Nb O Nb O O O O O Mg O O", "tags": "1011010101001010100110011001000000101001000111001101111100101101010111101222222221111221111221211111112211122121212122121112112122111222121222221111111111111111111111111", "positions_angstrom": [[5.045, 9.77, 11.694], [0.029, 0.477, 6.103], [6.168, 3.2, 11.763], [1.381, 1.009, 9.734], [0.359, 4.674, 5.464], [10.01, 3.346, 10.539], [9.82, 3.483, 7.486], [9.045, 10.323, 12.244], [0.684, 6.24, 7.673], [6.609, 10.205, 11.58], [0.181, 1.954, 5.451], [3.672, 9.9, 7.755], [0.198, 7.276, 10.007], [10.15, 7.222, 5.474], [4.858, 3.821, 9.353], [7.643, 7.976, 5.552], [10.366, 5.988, 9.072], [6.54, 6.491, 7.35], [8.519, 3.264, 5.183], [4.46, 10.142, 10.214], [1.54, 8.01, 12.255], [5.299, 6.483, 8.362], [2.772, 0.63, 7.153], [4.292, 5.479, 12.29], [7.988, 9.406, 11.268], [7.267, 3.893, 7.405], [9.726, 9.904, 8.624], [3.071, 4.805, 11.448], [4.418, 3.445, 7.854], [9.18, 8.419, 5.979], [9.658, 9.838, 5.303], [4.358, 3.107, 6.284], [4.987, 6.878, 5.272], [2.139, 1.494, 8.382], [10.108, 7.427, 15.943], [1.559, 10.446, 6.311], [4.943, 8.198, 12.004], [0.732, 6.16, 6.043], [6.57, 6.749, 5.762], [5.122, 7.958, 8.998], [3.713, 6.039, 5.934], [9.44, 8.628, 7.598], [3.912, 6.239, 7.538], [5.894, 2.879, 10.166], [3.938, 9.071, 9.144], [2.313, 6.032, 10.76], [8.556, 4.02, 8.36], [9.779, 0.637, 7.547], [4.202, 0.192, 12.748], [1.968, 5.8, 13.823], [2.232, 6.563, 5.542], [0.189, 2.024, 9.997], [5.521, 5.336, 9.455], [7.717, 7.855, 11.636], [8.541, 3.302, 9.811], [1.492, 7.34, 13.752], [7.074, 5.351, 5.112], [8.817, 5.601, 8.683], [7.284, 2.172, 12.447], [9.993, 3.36, 5.874], [0.251, 4.679, 10.027], [4.792, 2.784, 12.513], [3.708, 4.437, 5.586], [0.637, 10.079, 9.435], [3.584, 1.677, 6.195], [2.223, 3.671, 12.271], [7.146, 3.866, 5.78], [3.495, 3.881, 10.176], [2.606, 8.378, 9.742], [8.558, 9.76, 9.76], [1.672, 7.494, 10.72], [5.812, 2.971, 5.55], [2.669, 5.919, 18.181], [0.696, 6.825, 23.835], [7.7, 6.824, 23.828], [4.2, 0.206, 22.358], [5.949, 2.87, 23.458], [7.699, 0.208, 22.359], [5.949, 4.341, 22.065], [9.451, 6.869, 21.872], [9.448, 2.87, 23.465], [3.916, 2.984, 17.288], [6.181, 7.261, 19.744], [0.539, 8.494, 19.705], [0.731, 9.878, 18.173], [5.95, 6.868, 21.872], [9.45, 4.341, 22.074], [6.15, 6.599, 12.25], [6.757, 9.295, 15.508], [4.359, 8.056, 19.756], [8.34, 1.988, 16.611], [7.7, 5.456, 22.355], [7.695, 4.018, 23.885], [2.068, 3.55, 19.118], [0.699, 5.458, 22.361], [7.837, 4.655, 18.348], [5.778, 4.501, 18.335], [10.319, 8.829, 16.774], [2.528, 7.294, 19.747], [0.708, 4.858, 18.116], [2.334, 8.498, 17.992], [6.588, 1.445, 15.975], [2.446, 1.621, 21.876], [2.448, 9.594, 22.074], [9.302, 1.737, 19.696], [0.664, 0.731, 20.095], [2.51, 8.08, 14.835], [0.697, 0.208, 22.361], [5.951, 1.618, 21.875], [6.582, 7.356, 15.938], [2.445, 6.872, 21.877], [7.82, 8.322, 19.86], [4.199, 5.456, 22.356], [6.676, 6.689, 17.855], [4.201, 6.823, 23.831], [1.834, 1.696, 13.983], [9.448, 9.592, 22.069], [4.2, 4.015, 23.884], [2.089, 0.883, 17.872], [5.95, 9.59, 22.068], [5.908, 1.347, 19.713], [3.853, 0.662, 15.693], [5.708, 0.11, 18.145], [0.698, 1.575, 23.836], [7.662, 5.659, 20.229], [9.471, 7.208, 19.849], [2.449, 2.87, 23.461], [8.533, 7.056, 15.863], [7.698, 9.266, 23.886], [0.696, 9.268, 23.886], [0.775, 5.864, 20.103], [4.105, 5.595, 20.26], [2.568, 1.673, 19.701], [2.448, 8.12, 23.462], [4.2, 9.265, 23.885], [0.699, 4.018, 23.888], [4.681, 8.454, 16.559], [7.699, 1.575, 23.835], [9.153, 1.637, 14.721], [4.198, 1.573, 23.83], [2.449, 4.342, 22.072], [9.448, 1.621, 21.878], [5.949, 8.118, 23.458], [9.448, 8.119, 23.458], [3.11, 1.783, 12.648], [6.008, 6.478, 14.202], [1.464, 3.945, 14.108], [4.127, 5.968, 16.101], [2.779, 2.326, 16.062], [3.403, 3.482, 14.737], [8.336, 3.907, 16.553], [4.124, 0.416, 20.262], [9.574, 0.838, 17.893], [2.276, 1.058, 11.084], [4.033, 4.381, 18.77], [4.413, 2.828, 19.862], [0.761, 6.38, 16.55], [8.927, 1.57, 12.926], [5.469, 10.441, 16.326], [9.728, 3.582, 19.003], [3.085, 7.418, 16.505], [9.421, 6.002, 18.261], [6.775, 4.67, 11.968], [9.886, 3.066, 12.165], [0.018, 7.599, 14.358], [7.707, 0.585, 20.305], [4.07, 5.318, 14.258], [1.207, 3.442, 16.384], [7.453, 2.483, 18.663]]}, "structure_after_r2SCAN": {"cell_angstrom": [10.5, 10.5, 29.0], "elements": "Si Si Si Si O Si O O O O O O O O Si O Si O O O O Si Si O Si O Si Si O Si O Si O O Si O O Si Si O Si O O O Si O Si O O O O O O O O Si O O O Si O O O O O O Si O O O Si O O O O Hf Hf Hf O O Hf O Hf O Hf O O Hf O O Hf Hf O O Hf Hf O O Hf Hf O O O O Hf O O Hf O Hf O O Hf O O O O O O O Hf O O O O Hf Hf O O O O O Hf Hf O O O O O O O O Hf Hf Nb O Mg O Nb O O O O O Nb O O Nb Nb O Nb O O O O O Mg O O", "tags": "1011010101001010100110011001000000101001000111001101111100101101010111101222222221111221111221211111112211122121212122121112112122111222121222221111111111111111111111111", "positions_angstrom": [[5.027, 9.802, 11.656], [0.029, 0.477, 6.103], [6.166, 3.233, 11.778], [1.355, 1.025, 9.725], [0.359, 4.674, 5.464], [9.998, 3.34, 10.48], [9.82, 3.483, 7.486], [9.023, 10.368, 12.206], [0.684, 6.24, 7.673], [6.576, 10.261, 11.474], [0.181, 1.954, 5.451], [3.672, 9.9, 7.755], [0.161, 7.291, 9.987], [10.15, 7.222, 5.474], [4.803, 3.825, 9.371], [7.643, 7.976, 5.552], [10.362, 5.989, 9.061], [6.54, 6.491, 7.35], [8.519, 3.264, 5.183], [4.35, 10.132, 10.209], [1.611, 8.298, 12.076], [5.299, 6.483, 8.362], [2.772, 0.63, 7.153], [4.359, 5.554, 12.18], [7.977, 9.489, 11.211], [7.267, 3.893, 7.405], [9.726, 9.904, 8.624], [3.067, 4.889, 11.473], [4.418, 3.445, 7.854], [9.18, 8.419, 5.979], [9.658, 9.838, 5.303], [4.358, 3.107, 6.284], [4.987, 6.878, 5.272], [2.139, 1.494, 8.382], [10.021, 7.784, 15.669], [1.559, 10.446, 6.311], [4.955, 8.238, 11.976], [0.732, 6.16, 6.043], [6.57, 6.749, 5.762], [5.151, 7.963, 9.0], [3.713, 6.039, 5.934], [9.44, 8.628, 7.598], [3.912, 6.239, 7.538], [5.814, 2.87, 10.201], [3.933, 9.048, 9.111], [2.23, 6.081, 10.831], [8.556, 4.02, 8.36], [9.779, 0.637, 7.547], [4.218, 0.266, 12.697], [2.163, 6.265, 13.791], [2.232, 6.563, 5.542], [0.13, 2.016, 9.893], [5.494, 5.334, 9.459], [7.748, 7.92, 11.504], [8.508, 3.304, 9.802], [1.568, 7.758, 13.621], [7.074, 5.351, 5.112], [8.817, 5.601, 8.683], [7.263, 2.189, 12.457], [9.993, 3.36, 5.874], [0.257, 4.667, 9.984], [4.792, 2.886, 12.593], [3.708, 4.437, 5.586], [0.641, 10.071, 9.446], [3.584, 1.677, 6.195], [2.269, 3.846, 12.442], [7.146, 3.866, 5.78], [3.435, 3.917, 10.203], [2.59, 8.287, 9.555], [8.533, 9.845, 9.711], [1.653, 7.554, 10.638], [5.812, 2.971, 5.55], [2.749, 6.464, 17.809], [0.73, 7.394, 23.466], [7.733, 7.394, 23.459], [4.233, 0.775, 21.988], [5.982, 3.44, 23.089], [7.732, 0.777, 21.99], [5.982, 4.91, 21.696], [9.485, 7.439, 21.503], [9.482, 3.44, 23.096], [3.93, 2.841, 17.534], [6.11, 7.809, 19.419], [0.508, 9.007, 19.408], [0.6, 10.33, 17.849], [5.984, 7.438, 21.503], [9.483, 4.911, 21.705], [6.222, 6.644, 12.046], [6.709, 9.64, 15.087], [4.298, 8.628, 19.416], [8.4, 2.518, 16.357], [7.733, 6.025, 21.986], [7.728, 4.588, 23.516], [2.116, 4.099, 18.802], [0.733, 6.027, 21.992], [7.753, 5.21, 17.953], [5.668, 4.839, 17.721], [10.191, 9.17, 16.544], [2.468, 7.847, 19.378], [0.695, 5.311, 17.781], [2.271, 9.024, 17.641], [6.729, 1.918, 15.586], [2.479, 2.191, 21.506], [2.481, 10.163, 21.705], [9.33, 2.266, 19.384], [0.707, 1.273, 19.748], [2.523, 8.646, 14.645], [0.73, 0.778, 21.992], [5.984, 2.188, 21.506], [6.487, 7.71, 15.635], [2.479, 7.442, 21.508], [7.79, 8.835, 19.488], [4.232, 6.026, 21.987], [6.647, 7.094, 17.578], [4.234, 7.392, 23.462], [2.072, 1.839, 14.1], [9.482, 10.162, 21.7], [4.233, 4.585, 23.514], [1.921, 1.324, 17.463], [5.983, 10.16, 21.699], [5.921, 1.966, 19.326], [4.022, 1.071, 15.493], [5.995, 0.591, 17.844], [0.732, 2.145, 23.467], [7.65, 6.166, 19.87], [9.414, 7.715, 19.478], [2.482, 3.439, 23.092], [8.453, 7.424, 15.541], [7.731, 9.836, 23.516], [0.729, 9.837, 23.517], [0.809, 6.396, 19.732], [4.318, 6.178, 19.865], [2.621, 2.184, 19.289], [2.481, 8.69, 23.093], [4.233, 9.834, 23.516], [0.733, 4.588, 23.519], [4.745, 9.014, 16.476], [7.733, 2.145, 23.466], [9.327, 1.818, 14.638], [4.232, 2.143, 23.461], [2.482, 4.912, 21.703], [9.482, 2.191, 21.509], [5.983, 8.688, 23.089], [9.481, 8.689, 23.089], [3.142, 1.862, 12.622], [6.182, 6.61, 13.964], [1.592, 4.488, 14.279], [4.444, 6.651, 15.791], [2.832, 2.573, 16.012], [3.513, 3.971, 15.002], [8.376, 4.431, 16.209], [4.165, 0.99, 19.848], [9.529, 1.277, 17.625], [2.193, 1.172, 11.107], [4.061, 4.834, 18.544], [4.455, 3.506, 19.829], [0.66, 6.709, 16.222], [8.938, 1.621, 12.885], [5.672, 10.908, 16.038], [9.765, 4.059, 18.633], [3.218, 7.978, 16.266], [9.388, 6.485, 17.936], [6.822, 4.683, 11.904], [9.897, 3.062, 12.088], [0.048, 7.993, 14.118], [7.699, 1.175, 19.954], [4.243, 5.629, 14.156], [1.214, 3.828, 16.19], [7.479, 3.07, 18.339]]}, "run_times": ["melt and quench of 2 cells with the learned potential PET-MAD, 64 runs (169 atoms): 3,470 to 7,090 s each on 4 vCPUs (AMD EPYC, Intel Xeon).", "r²SCAN relaxation, 128 runs (169 atoms): 114 to 1,054 s each on 16 vCPUs (AMD EPYC, Intel Xeon).", "HSE06 single point, 4 runs (169 atoms): 475 to 845 s each on 16 vCPUs (AMD EPYC, Intel Xeon)."]}